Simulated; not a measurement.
{"formula": "C17H16N2O5", "space_group": "Cc", "property": "spin–orbit splittings at the band edges", "method": {"name": "r²SCAN with spin–orbit coupling", "program": "dft", "known_error": "In our tests on 11 semiconductors with no atom heavier than tellurium, r²SCAN's split-off energies were typically 5% under the measured ones (in Carrier and Wei, arXiv:cond-mat/0403409), while its gaps are usually too narrow, and its spin splittings have had only one test against measurement (Sakano et al., arXiv:1205.3005)."}, "notes": ["The bands, and so the gap, were made self-consistent with spin–orbit coupling, with no atom moved.", "Coordinates of k are in the reciprocal axes of the conventional cell."], "caution": "The crystal's structure or ground state is in some doubt; see the notes after the results.", "structure": {"cell": {"a": 17.337, "b": 11.55, "c": 7.499, "beta": 94.56}, "sites": [["C", "4a", 0, 0.0112, 0], ["C", "4a", 0.0005, 0.1169, 0.4758], ["C", "4a", 0.104, 0.3543, 0.1902], ["C", "4a", 0.1104, 0.472, 0.2267], ["C", "4a", 0.1664, 0.2837, 0.2417], ["C", "4a", 0.1764, 0.5206, 0.314], ["C", "4a", 0.1906, 0.1318, 0.8309], ["C", "4a", 0.2226, 0.1996, 0.7035], ["C", "4a", 0.234, 0.3306, 0.3262], ["C", "4a", 0.2384, 0.4492, 0.3624], ["C", "4a", 0.2376, 0.067, 0.9523], ["C", "4a", 0.302, 0.2535, 0.3783], ["C", "4a", 0.3031, 0.2048, 0.6969], ["C", "4a", 0.3174, 0.0718, 0.9447], ["C", "4a", 0.3507, 0.1407, 0.8193], ["C", "4a", 0.3726, 0.277, 0.2708], ["C", "4a", 0.4352, 0.3143, 0.4115], ["H", "4a", 0.0371, 0.1353, 0.3671], ["H", "4a", 0.026, 0.1591, 0.596], ["H", "4a", 0.0511, 0.3197, 0.1247], ["H", "4a", 0.1284, 0.1294, 0.8359], ["H", "4a", 0.1623, 0.1914, 0.2162], ["H", "4a", 0.1787, 0.3874, 0.8409], ["H", "4a", 0.185, 0.2492, 0.6098], ["H", "4a", 0.2122, 0.0137, 0.0512], ["H", "4a", 0.2908, 0.4846, 0.4296], ["H", "4a", 0.2843, 0.1628, 0.3636], ["H", "4a", 0.3611, 0.3432, 0.1688], ["H", "4a", 0.355, 0.0214, 0.0373], ["H", "4a", 0.3907, 0.1982, 0.2065], ["H", "4a", 0.4129, 0.143, 0.8153], ["H", "4a", 0.4432, 0.3487, 0.9368], ["H", "4a", 0.493, 0.2835, 0.3909], ["O", "4a", 0.051, 0.067, 0.079], ["O", "4a", 0.0499, 0.3503, 0.7161], ["O", "4a", 0.4155, 0.2667, 0.5715], ["O", "4a", 0.4361, 0.4397, 0.4156], ["O", "4a", 0.4938, 0.0083, 0.0669], ["N", "4a", 0.0468, 0.4519, 0.6665], ["N", "4a", 0.3319, 0.2774, 0.5667]], "relaxed_in": "r²SCAN+rVV10", "starting_structure": "a measured one from the Crystallography Open Database"}, "values": {"r²SCAN_gap_without_the_coupling_eV": 1.55, "r²SCAN_gap_with_the_coupling_eV": 1.55, "valence_top_at": "near k = (0.58, 0, −0.29)", "conduction_bottom_at": "zone-boundary point k = (1, 0, 0)", "valence_spin_splitting_meV": 0, "conduction_spin_splitting_meV": 0, "conduction_spin_splitting_coefficient_α_eV_Å": "under 0.05"}, "ground_state": {"method": "r²SCAN+rVV10", "program": "dft", "energy_above_hull_meV_per_atom": 329, "magnetic_order": "none"}, "notes_on_the_results": {"notes": ["Without the coupling, neither edge is a threefold level that lies clear of the other bands, so no split-off energy is given.", "Spins at the valence edge: the band's two branches lie within 1 meV of each other. The edge is a valley away from the k-points at which time reversal makes them meet, so it has no linear coefficient.", "Spins at the conduction edge: the band's two branches lie within 1 meV of each other. Near the zone-boundary point k = (1, 0, 0) they have no splitting that is linear in k, or one with a coefficient under 0.05 eV Å.", "The remaining notes are on the crystal's structure and ground state.", "Its volume ends 6% smaller than in the measured structure from which it began. The calculation leaves out thermal and zero-point expansion.", "In our tests on crystals of molecules, so narrow a gap in r²SCAN+rVV10 was typically 25 to 40% narrower than HSE06's, which may itself be too narrow."]}, "run_times": {"this_property": ["r²SCAN single point, 2 runs (80 atoms): 7 s (12 k-points) and 42 s (60 k-points) on 16 vCPUs.", "r²SCAN single point with band energies, 2 runs (80 atoms, 12 k-points): 23 s (bands at 38 k-points) and 35 s (bands at 45 k-points) on 16 vCPUs (AMD EPYC).", "r²SCAN+SOC single point with band energies (80 atoms, 12 k-points, with a search for the band edges over many further k-points): 5.1 min on 16 vCPUs (Intel Xeon).", "Together these used 1.8 vCPU-hours."]}}